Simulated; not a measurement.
{"formula": "RuP3", "space_group": "P-1", "property": "point defect", "of": {"defect": "C on P's site", "site": ["P", "2i", 0.1604, 0.7815, 0.3424]}, "method": {"name": "r²SCAN supercell at one k-point, searched from several starting structures in PBEsol, corrected for its size, and set against HSE06's band edges", "program": "VASP 6.6.1, with our DFT code for the band edges and the permittivity, and pydefect 0.10.1 for the correction", "known_error": "Twenty-four acceptors' levels were 0.26 eV from measured ones on average, and mostly too deep; formation energies were 0.5 eV off for Schottky and Frenkel pairs, nearly all in halides, and a like calculation of neutral oxygen vacancies was 0.8 eV off."}, "notes": ["Charges from +1 to −1 were calculated, in a supercell of 64 atoms whose images lie 9.5 Å apart. There, at one mean-value k-point, away from Γ, VASP relaxed ten defect structures with PBEsol, and then, with r²SCAN, the best at each charge that the defect held. A relaxation stops, often at its first step in the second functional, once it is predicted to gain under 4 meV more in the first or 8 meV in the second, and that gain is counted. One that runs out of steps may have up to 50 meV left. The size correction (after Kumagai and Oba) uses a static permittivity of 20 to 21 by axis. Of three sites it is on the one that is lowest at a charge of −1, by 0.92 and 1.52 eV in PBEsol. Its other charges were started only there, and on another site its levels may differ. Of the six sites that P has, only three were calculated.", "This method can miss carriers that trap themselves on low-spin Co in its oxides, so it may miss one on Ru here, and a shallow level may in truth be deep.", "Only the nearest neighbours are listed, so longer bonds may be left out.", "The remaining notes are on the crystal's structure and ground state.", "The gap in r²SCAN is typically 20 to 30% too narrow, by our tests."], "structure": {"cell": {"a": 5.895, "b": 5.953, "c": 8.118, "alpha": 68.66, "beta": 70.26, "gamma": 72.78}, "sites": [["Ru", "2i", 0.2232, 0.3664, 0.0437], ["Ru", "2i", 0.2726, 0.0699, 0.6278], ["P", "2i", 0.1604, 0.7815, 0.3424], ["P", "2i", 0.1774, 0.6619, 0.7658], ["P", "2i", 0.1825, 0.0519, 0.9409], ["P", "2i", 0.3068, 0.4713, 0.5521], ["P", "2i", 0.3297, 0.0814, 0.3195], ["P", "2i", 0.3476, 0.6832, 0.0855]], "relaxed_in": "r²SCAN", "starting_structure": "a calculated one from the Materials Project"}, "values": {"host_band_gap_eV": 1.93, "stable_charges": [0, -1], "transition_levels": [{"charges": "0/-1", "above_valence_band_eV": 0.04, "below_conduction_band_eV": 1.89, "kind": "shallow acceptor"}], "formation_energy_with_fermi_level_at_valence_band_top_eV": {"0": 2.79, "-1": 2.83}, "formation_energy_with_fermi_level_in_mid_gap_eV": 1.86, "growth_for_these_energies": {"favours_the_defect": "most", "chemical_potentials_from_elements_at_0_K_eV": {"C": 0.0, "P": -0.35}, "in_equilibrium_with": ["elemental C", "solid RuP₂ from the Materials Project"]}}, "ground_state": {"method": "r²SCAN", "program": "our DFT code", "energy_above_hull_meV_per_atom": 0, "magnetic_order": "none"}, "notes_on_the_results": {"notes": ["Aligned by the mean electrostatic potential, HSE06's valence-band top lies 0.57 eV below r²SCAN's, and its conduction-band bottom 0.18 eV above r²SCAN's, whose gap is 1.17 eV with the supercell's settings. Unless it is said below, a deep level stays put while those edges move, so its depth changes by that edge's shift.", "The level (0/−1) is shallow: no deeper state of its hole was found by a search that began in PBEsol, and a hydrogen-like model with a calculated band mass of 1.2 free-electron masses binds it by roughly 0.037 eV.", "At a charge of −1, it has 3 P at 1.86 to 1.90 Å, where P had 3 P at 2.20 Å and 1 Ru at 2.40 Å (of which 1 Ru is now 2.62 Å away)."]}, "run_times": {"this_property": ["Our DFT code, r²SCAN single point (16 atoms, 48 k-points): 12 s on 4 vCPUs (AMD EPYC).", "Our DFT code, HSE06 single point with band energies (16 atoms, 75 k-points, bands at 5 k-points): 6.0 min on 16 vCPUs (AMD EPYC).", "Our DFT code, r²SCAN single point with band energies (16 atoms, 75 k-points, bands at 4 k-points): 7 s on 16 vCPUs (AMD EPYC).", "Our DFT code, r²SCAN DFPT Γ-point phonons, permittivity and Born charges with their ground state (16 atoms, 112 k-points, further k-points of its own for the field's response): 2.4 min on 16 vCPUs (AMD EPYC).", "pydefect, finite-size charge corrections, 9 runs: 2 to 3 s each on 4 vCPUs (AMD EPYC), summing to 23 s.", "Its runs, timed or not, include those on the perfect crystal, and any on an element, but not those behind its hull of competing phases."]}}